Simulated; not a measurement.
{"formula": "Cs2PtHgH6", "space_group": "P-3m1", "property": "relaxed structure and formation energy", "method": {"name": "r²SCAN", "program": "dft", "known_error": "On compounds other than oxides and halides in our tests, it missed measured formation enthalpies by 0.06 eV per atom and volumes by 1.6% on average. Its competing phases and elements may have used any of our builds. Put on one zero, their energies agreed within 0.13 meV per atom in nine of ten, but about one magnetic run in fifty ended in another state."}, "notes": ["The values with spin–orbit coupling rest on a further run, with no atom moved. All the others leave it out.", "The hull is built from a list of measured and predicted phases of these elements, in the same method. Most of those were relaxed by a learned potential and then loosely by DFT, which in a few left the potential's cell as it was.", "In our tests the cohesive energies of 22 transition metals missed by 0.4 eV per atom on average, and a compound carries its elements' errors in proportion.", "The formation energy leaves out zero-point energy, which matters with so much hydrogen.", "The formation energy is relative to bcc Cs, fcc Pt, solid Hg and H₂ molecules.", "Our list of phases has no other structure of this formula, so none was compared.", "The gap in r²SCAN is typically 20 to 30% too narrow, by our tests.", "With spin–orbit coupling a gap in r²SCAN is usually too narrow, so it needn't be nearer the real one than the gap without."], "structure": {"cell": {"a": 6.03, "c": 8.072}, "sites": [["Cs", "2d", "1/3", "2/3", 0.1859], ["Pt", "1a", 0, 0, 0], ["Hg", "1b", 0, 0, 0.5], ["H", "6i", 0.1284, 0.8716, 0.8828]], "relaxed_in": "r²SCAN", "before_relaxation": {"source": "a calculated one from the Alexandria database", "space_group": "P-3m1", "cell": {"a": 5.937, "c": 7.889}, "sites": [["Cs", "2d", "1/3", "2/3", 0.1986], ["Pt", "1a", 0, 0, 0], ["Hg", "1b", 0, 0, 0.5], ["H", "6i", 0.132, 0.868, 0.8794]]}}, "values": {"formation_energy_eV_per_atom": -0.354, "energy_above_hull_meV_per_atom": 74, "cohesive_energy_eV_per_atom": 2.51, "band_gap_eV": 2.82, "gap_is_direct": false, "least_direct_gap_eV": 2.86, "density_g_per_cm3": 4.36, "volume_Å3_per_atom": 25.42, "magnetic_order": "none", "formation_energy_with_spin_orbit_eV_per_atom": -0.349, "band_gap_with_spin_orbit_eV": 2.69, "least_direct_gap_with_spin_orbit_eV": 2.72, "dimensions_of_bonding": 3, "is_polar": false, "nearest_neighbours_Å": {"Pt–H": 1.64, "Cs–H": 3.09, "Hg–H": 3.37}, "neighbours": {"Cs": "9 H (6 at 3.09 and 3 at 3.25 Å), 3 Pt at 3.79 Å and 3 Hg at 4.31 Å", "Pt": "6 H at 1.64 Å [PtH₆ octahedron]", "Hg": "6 H at 3.37 Å, 2 Pt at 4.04 Å and 6 Cs at 4.31 Å", "H": "1 Pt at 1.64 Å, 3 Cs (2 at 3.09 and 1 at 3.25 Å) and 1 Hg at 3.37 Å"}, "lowest_mixture_of_other_formulas": [{"formula": "Cs2PtH6", "space_group": "Fm-3m", "share_of_atoms": 0.9, "formation_energy_eV_per_atom": -0.476, "structure_is_from": "the Materials Project"}, {"formula": "Hg", "share_of_atoms": 0.1}], "energy_above_that_mixture_meV_per_atom": 74}, "notes_on_the_results": {"notes": ["DFT reaches this structure both by itself and after a learned potential has taken the relaxation's first steps. No distortion of lower symmetry was looked for, except any that an order of spins or orbitals brings, so the crystal may be unstable against one.", "Through its 6 H, Pt shares faces with 2 Hg. Through its 6 H, Hg shares faces with 2 Pt. That count leaves out Cs.", "No moments survive from a start with parallel spins.", "The band gap is indirect, from H to L. The least direct gap lies at L."]}, "run_times": {"relaxation_and_ground_state": ["The learned potential PET-MAD, first guess at the structure, which DFT may not use (10 atoms): 11 s on 4 vCPUs (AMD EPYC).", "r²SCAN single point, 3 runs (10 atoms, 36 k-points): from 8 s to 13 s (spin-polarised) on 4 vCPUs (Intel Xeon), summing to 30 s.", "r²SCAN relaxation, 4 runs (10 atoms, 36 k-points): from 12 s (6 steps) to 17 s (5 steps) on 4 vCPUs (Intel Xeon), summing to 57 s.", "r²SCAN relaxation (10 atoms, 144 k-points, 2 steps): 5 s on 16 vCPUs (Intel Xeon).", "r²SCAN single point with band energies, 3 runs (10 atoms, 36 k-points): from 13 s (bands at 33 k-points) to 25 s (bands at 47 k-points) on 4 vCPUs (Intel Xeon), summing to 56 s.", "r²SCAN+SOC single point with band energies, 2 runs (10 atoms, 36 k-points): 7 s (bands at 10 k-points) and 7 s (with a search for the band edges over many further k-points) on 16 vCPUs.", "Together these used 15 vCPU-minutes."]}}